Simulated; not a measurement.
{"formula": "DyVO4", "space_group": "I4_1/amd", "property": "the elastic constants, and the bulk, shear and Young's moduli, in HSE06+D3", "method": {"name": "small strains in HSE06, starting from the crystal as relaxed in HSE06+D3", "program": "dft", "run_in": "HSE06+D3", "as_run": ["The DFT code strained the relaxed crystal in HSE06+D3. Its stresses are corrected for a coarse k-mesh by runs of r²SCAN+rVV10."], "in_general": "The crystal is relaxed in HSE06, with D3 dispersion if its ground state is in HSE06+D3 or has layers, chains or molecules, and strained slightly along each independent direction, in its magnetic order. Each cell's atoms are relaxed on a coarse k-mesh, and r²SCAN's change of stress on a fine one corrects for that, except in magnetic, correlated or nearly gapless insulators. The moduli are Hill's means at 0 K. The DFT code relaxes the crystal and each strained cell's atoms, and gives the stresses. Our own scripts combine them and fit the constants.", "caveats": ["Our PAW files hold the 4f electrons of Dy in the core, as those of a trivalent ion, so its 4f moments and levels are left out unless a method treats that shell by name."]}, "notes": ["The DFT code strained the relaxed crystal in HSE06+D3. Its stresses are corrected for a coarse k-mesh by runs of r²SCAN+rVV10."], "caution": "Some of these results are doubtful; see the notes after them.", "values": {"bulk_modulus_in_HSE06+D3_in_GPa": 152, "shear_modulus_in_HSE06+D3_in_GPa": 56, "Young's_modulus_in_HSE06+D3_in_GPa": 150}, "structure": {"origin_choice": 2, "cell": {"a": 7.064, "c": 6.223}, "sites": [["Dy", "4a", 0, 0.75, 0.125], ["V", "4b", 0, 0.25, 0.375], ["O", "16h", 0, 0.0661, 0.2015]], "relaxed_in": "HSE06+D3", "starting_structure": "a measured one from the Crystallography Open Database"}, "notes_on_the_results": {"notes": ["Elastic constants in GPa (atoms relaxed under strains of about 1%, x along a and y in the plane of a and b): C₁₁ = 279, C₁₂ = 52.7, C₁₃ = 93.1, C₃₃ = 346, C₄₄ = 51.5, C₆₆ = 17.4.", "A polycrystal, by Hill's mean: bulk modulus 152 GPa, shear modulus 56.1 GPa, Young's modulus 150 GPa, Poisson's ratio 0.34. The crystal is so anisotropic that the mean is only a rough guide, since Reuss's and Voigt's bounds put the shear modulus between 43.7 and 68.5 GPa.", "Held at the hybrid's lattice and not its own, and with its atoms relaxed, r²SCAN+rVV10 gives a bulk modulus of 161 GPa and a shear modulus of 55.3 GPa."]}, "run_times": {"this_calculation": ["r²SCAN+rVV10 relaxation in a fixed cell for the elastic constants (12 atoms, 5×5×5 k-mesh, 4 steps): 51 s on 4 vCPUs (Intel Xeon).", "r²SCAN+rVV10 relaxation in a fixed cell for the elastic constants, 4 runs (12 atoms, 5×5×5 k-mesh): from 21 s (4 steps) to 67 s (6 steps) on 16 vCPUs, summing to 2.2 min.", "HSE06+D3 relaxation in a fixed cell for the elastic constants, 4 runs (12 atoms, 3×3×3 k-mesh): from 41 s (3 steps) to 3.2 min (5 steps) on 16 vCPUs, summing to 7.5 min.", "r²SCAN+rVV10 single point for the elastic constants, 8 runs (12 atoms): from 9 s (3×3×3 k-mesh) to 18 s (5×5×5 k-mesh) on 4 vCPUs (Intel Xeon), summing to 1.7 min.", "Together these used 2.8 vCPU-hours."]}}